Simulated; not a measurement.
{"formula": "Ni3Ge2O5(OH)4", "space_group": "P31m", "property": "refractive index and optical absorption", "method": {"name": "r²SCAN+U+rVV10 by independent particles, moved to HSE06's gap, without excitons, local fields, phonons or spin–orbit coupling", "program": "dft", "known_error": "We have no test on magnets, and in our tests on 54 other crystals with direct gaps over 1.2 eV, it missed the refractive index measured below the gap by 3% on average."}, "notes": ["In a magnet one shift for all transitions is crude, and those within an ion's own shell, which colour many such crystals, are missing. Local fields would lower the index and the absorption most for light polarised perpendicular to its layers. In our tests on four layered semiconductors, that index less the one within the layers was 0.2 to 0.6 too high, so a large birefringence may be half the real one, and a small one many times too small or of the wrong sign.", "The onsets share the error of HSE06's gap. In our tests on 44 magnetic insulators of 3d metals, HSE06 missed the measured gap, mostly an edge of absorption, by 0.7 eV on average, and was usually too wide.", "The remaining notes are on the crystal's structure and ground state.", "In our tests on oxides of divalent Mn or Ni, the gap in r²SCAN with a U was mostly too narrow, by up to 1.8 eV.", "r²SCAN+U+rVV10 can choose the wrong magnetic order, or give one to a crystal that really has none."], "caution": "The crystal's structure or ground state is in some doubt; see the notes after the results.", "values": {"refractive_index_at_long_wavelengths": 1.74, "electronic_permittivity": 3.02, "refractive_index_at_589_nm": 1.76, "refractive_index_at_589_nm_by_polarisation": {"across c": 1.76, "along c": 1.78}, "birefringence_at_long_wavelengths": 0.026, "birefringence_at_589_nm": 0.024, "abbe_number": 41, "onset_of_direct_absorption_at_1_per_μm_eV": 4.4, "onset_above_band_gap_eV": 1.25, "onset_of_direct_absorption_at_10_per_μm_eV": 5.87, "direct_absorption_at_589_nm_per_μm": 0, "efficiency_of_an_ideal_solar_cell_0.5_μm_thick_by_direct_absorption_percent": 0.7}, "structure": {"cell": {"a": 5.37, "c": 7.352}, "sites": [["Ni", "3c", 0.3309, 0, 0], ["Ge", "2b", "1/3", "2/3", 0.3859], ["O", "1a", 0, 0, 0.1475], ["O", "2b", "1/3", "2/3", 0.1526], ["O", "3c", 0.5888, 0, 0.4807], ["O", "3c", 0.6652, 0, 0.8705], ["H", "1a", 0, 0, 0.2785], ["H", "3c", 0.6607, 0, 0.7391]], "relaxed_in": "r²SCAN+U+rVV10 (U = 2.4 eV on Ni)", "starting_structure": "a calculated one from the Open Quantum Materials Database"}, "ground_state": {"method": "r²SCAN+U+rVV10", "program": "dft", "energy_above_hull_meV_per_atom": 11, "magnetic_order": "ferromagnetic", "kind_of_order_is_decided_in_this_method": false}, "notes_on_the_results": {"notes": ["Every transition is moved up by 1.18 eV, which makes the least direct gap 3.15 eV, as in HSE06. That is also its band gap.", "The transition across r²SCAN+U+rVV10's least direct gap, at Γ, is forbidden or nearly so: its Kane energy 2|p|²/m is under 0.01 eV. The first transition at that point whose mean Kane energy is 1 eV or more lies 1.77 eV higher.", "Direct absorption that is under 1 per μm, but can still matter in a thick piece, begins at the least direct gap of 3.15 eV.", "Some polarisation reaches 1 per μm at 4.36 eV, and at 4.56 eV all of them do, a spread of 0.20 eV. By axis, it is first reached at 4.36 eV across c and 4.56 eV along c.", "Up to 10 eV, the mean ε₂, smoothed by 0.1 eV, has peaks of 0.61 at 5.8 eV, 1.6 at 6.8 eV and 3.4 at 8.2 eV.", "Sunlight (AM1.5G) offers 1.2 mA/cm² above the band gap of 3.15 eV, of which a film 500 nm thick on a mirror, with no reflection at its front, absorbs 0.3. With only the radiative loss of a perfect absorber with that gap, a film's efficiency would be 0.7%.", "The remaining notes are on the crystal's structure and ground state.", "The magnetic order is undecided, since the lowest states are too close to rank with confidence."]}, "run_times": {"this_property": ["HSE06 single point with band energies (18 atoms, 48 k-points, bands at 3 k-points, spin-polarised): 54 s on 16 vCPUs (AMD EPYC).", "r²SCAN+U+rVV10 single point with independent-particle optics (18 atoms, 192 k-points, 133 bands, k·p interpolation between the k-points, spin-polarised): 47 s on 16 vCPUs (AMD EPYC).", "r²SCAN+U+rVV10 single point with independent-particle optics (18 atoms, 192 k-points, 1 k-point for the optics, 40 empty bands, spin-polarised): 58 s on 16 vCPUs (AMD EPYC).", "Together these used 42 vCPU-minutes."]}}